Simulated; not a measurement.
{"material": "Pbcn V₂C(010) on R-3m Bi(01-12)", "family": "joints between two conductors", "design": {"substrate": "Bi", "film": "V2C", "fit": 1}, "method": "One abrupt interface between two stoichiometric slabs in vacuum, at 0 K, with the film strained to the substrate. Indices are on the axes of each space group's standard setting. Each crystal was relaxed beforehand in r²SCAN+rVV10 in VASP. The learned potential PET-MAD ranked its faces and endings, and with D3 chose the arrangement, and but for magnetic metals and some other magnets set the film's thinning and inner displacements and each slab's far face, which DFT holds as they are. r²SCAN+rVV10 in our DFT code (PAW, 480 eV, dipole correction) relaxed up to 6 Å on each side of the interface, and the same atoms of each slab alone, for up to three pairs of endings. The values are those of the pair with the highest work of separation less the cost of its two cuts, which is the potential's less what the bare slabs gain in DFT.", "check_against_measurements": {"summary": "The works were compared with published values for 30 pairs. The 6 pairs of solid elements, whose values rest on estimated surface energies, were 0.27 J/m² off (root mean square), but the 24 of a metal on a carbide, nitride or boride, mostly measured as liquid drops and then raised by 28% (the median by which the solid metals' calculated surface energies exceed their liquids' measured surface tensions), were 1.3 J/m² too high on average, and their differences hardly beat predicting none (1.15 against 1.26 J/m²). The work functions of 41 faces, nearly all of elements, were 0.31 eV off, and 0.11 eV too low on average. Works between other compounds, and the distance, are unchecked. About a fifth of the library was added after this comparison: most of its magnets, ordered alloys and semimetals, every crystal of over 24 atoms, and those with Pr, Nd or a noble gas.", "properties": {"work of separation": {"bar": "missed, with an error in a change of 1.18 J/m², against a bar of 0.45 and 1.44 for predicting no change", "least_change_taken_as_resolved": "1.45 J/m²"}, "contact potential": {"bar": "missed, with an error in a change of 0.41 eV, against a bar of 0.30 and 0.82 for predicting no change", "least_change_taken_as_resolved": "0.45 eV"}}}, "warnings": ["So thin a slab of Bi(01-12) tends to pair its four planes into two bilayers, and then lacks the bulk's interior.", "Nothing tests how far the two crystals would react in time, or whether this interface could be grown. Other faces, endings or oxygen contents can give very different values."], "caution": "Some of these results are doubtful; see the notes after them.", "substrate": {"formula": "Bi", "space_group": "R-3m", "lattice_lengths_A": [4.524, 4.524, 12.052], "face": "(01-12)", "cells_in_the_ending": 1, "outer_planes_before_relaxing": "Bi₂, Bi₂ at 3.4 Å", "bare_work_function_eV": 4.04}, "film": {"formula": "V2C", "space_group": "Pbcn", "lattice_lengths_A": [4.504, 5.737, 4.997], "face": "(010)", "cells_in_the_ending": 1, "outer_planes_before_relaxing": "V₂C, V₂C at 1.4 Å, V₂C at 2.9 Å", "on_the_relaxed_bare_face": "each element's outermost atom lies at a depth of 0.0 Å for C and 0.0 Å for V", "note": "The lattice lengths are the unstrained crystal's, and the bare levels the strained film's.", "bare_work_function_eV": 3.77}, "fit": "1 cell of V₂C(010) on 1 of Bi(01-12), with [100] along [2-1-10], in 21.7 Å² and 38 atoms; the film is strained by +0.4% and −4.1% in the plane and +1.5% along its normal", "values": {"work_of_separation_J_per_m2": 2.36, "shortest_distance_across_A": 2.46, "contact_potential_eV": -0.27}, "standard_errors": {}, "definitions": {"work_of_separation_J_per_m2": "The energy to part the interface into two relaxed slabs, with the film still strained.", "shortest_distance_across_A": "The shortest distance between an atom of the substrate and one of the film.", "contact_potential_eV": "The film's work function less the substrate's, on the bare faces that join."}, "search": ["the learned potential PET-MAD, with D3's dispersion, relaxed 32 placings of 2 pairs of endings, and has a work of separation of 2.47 J/m² for this one", "Bi ends, before relaxing and in one cell of its face, in Bi₂, Bi₂ at 3.4 Å", "V₂C ends, before relaxing and in one cell of its face, in V₂C, V₂C at 1.4 Å, V₂C at 2.9 Å"], "other_endings": ["in the same DFT with V₂C ending in V₂C, V₂C at 1.5 Å, V₂C at 2.9 Å, which ranks 0.19 J/m² behind: contact potential −0.25 eV and work of separation 2.13 J/m², with a bare work function of 3.79 eV for V₂C and C–Bi nearest across (its joined cell's furthest atom, of Bi, moved 0.54 Å)"], "bonding": "shortest distance across 2.46 Å (C–Bi, the film's atom first); contacts within 1.17 times their covalent radii and 0.7 Å of both atoms' shortest: C–Bi 4.6 per nm² at 2.46 Å, V–Bi 27.7 per nm² at 2.81–3.05 Å", "structure": {"cell_A": [[4.524, 0.0, 0.0], [0.0, 4.792, 0.0], [0.0, 0.0, 38.4]], "symbols": "Bi Bi Bi Bi Bi Bi Bi Bi C V V V V C C V V V V C C V V V V C C V V V V C C V V V V C", "substrate_atoms": 8, "positions_from_the_learned_potential_A": [[4.51, 3.03, 6.84], [2.25, 0.26, 6.9], [2.25, 0.55, 9.95], [4.52, 2.61, 9.92], [0.02, 2.96, 13.12], [2.29, 0.18, 13.25], [2.15, 1.28, 16.53], [4.35, 3.65, 16.65], [1.01, 0.17, 31.56], [2.12, 1.7, 31.41], [4.42, 3.44, 31.4], [4.31, 1.02, 30.16], [2.24, 4.11, 30.16], [1.01, 2.57, 30.06], [3.27, 0.17, 28.63], [4.45, 3.41, 28.58], [2.1, 1.73, 28.58], [2.1, 4.13, 27.23], [4.44, 1.01, 27.22], [3.27, 2.57, 27.17], [1.01, 0.18, 25.74], [2.19, 1.73, 25.69], [4.36, 3.41, 25.69], [4.36, 1.01, 24.33], [2.19, 4.13, 24.33], [1.01, 2.57, 24.28], [3.27, 0.17, 22.84], [4.44, 3.4, 22.79], [2.11, 1.74, 22.8], [2.09, 4.12, 21.44], [4.44, 1.01, 21.44], [3.27, 2.57, 21.39], [1.0, 0.18, 19.94], [2.23, 1.7, 19.88], [4.31, 3.43, 19.87], [4.4, 1.05, 18.55], [2.15, 4.09, 18.59], [1.03, 2.57, 18.57]], "relaxed_positions_A": [[4.51, 3.03, 6.84], [2.25, 0.26, 6.9], [2.25, 0.55, 9.95], [4.52, 2.61, 9.92], [0.03, 2.89, 13.08], [2.3, 0.11, 13.26], [2.13, 1.26, 16.5], [4.35, 3.63, 16.64], [1.0, 0.2, 31.57], [2.11, 1.72, 31.42], [4.41, 3.47, 31.41], [4.3, 1.05, 30.17], [2.23, 4.14, 30.17], [1.0, 2.59, 30.06], [3.26, 0.2, 28.64], [4.44, 3.43, 28.58], [2.08, 1.76, 28.59], [2.09, 4.16, 27.23], [4.43, 1.03, 27.23], [3.26, 2.6, 27.18], [1.0, 0.2, 25.74], [2.18, 1.76, 25.7], [4.35, 3.43, 25.69], [4.35, 1.04, 24.33], [2.17, 4.16, 24.33], [1.0, 2.6, 24.29], [3.26, 0.2, 22.84], [4.43, 3.41, 22.77], [2.09, 1.78, 22.77], [2.08, 4.17, 21.43], [4.44, 1.02, 21.43], [3.26, 2.59, 21.36], [0.99, 0.2, 19.92], [2.22, 1.73, 19.86], [4.3, 3.45, 19.84], [4.39, 1.06, 18.53], [2.14, 4.14, 18.57], [1.02, 2.6, 18.53]], "largest_force_eV_per_A": 0.022}, "notes_on_the_results": {"warnings": ["Bi has few states at its Fermi level, which its faces, strain or doping can therefore move, and it's calculated without spin–orbit coupling.", "The joined cell has rearranged, moving an atom of Bi in Bi by 1.3 Å, and another search could end elsewhere."]}, "run_times": ["structure search with the learned potential PET-MAD and D3 (38 atoms): 72 s on 16 vCPUs (Intel Xeon).", "r²SCAN+rVV10 relaxation of a slab in our DFT code, 5 runs (8 to 38 atoms): 40 to 122 s each on 16 vCPUs (Intel Xeon).", "r²SCAN+rVV10 single point of a slab in our DFT code, 5 runs (8 to 38 atoms): 34 to 336 s each on 16 vCPUs (Intel Xeon)."]}